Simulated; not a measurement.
{"reaction": "ZnCl(OAc) → ZnCl + OAc", "what": "Loss of OAc from (acetato)chlorozinc as a radical, in the gas", "ligands": {"OAc": "acetato"}, "about": "Each species is calculated as one uncharged molecule in vacuum, in its lowest form found, whatever its form in a real solid, liquid or vapour. Molecules are chosen to fill series, and some have never been made.", "series": ["Loss of X from ZnClX as a radical, in the gas", "Loss of OAc from Zn(OAc)Z as a radical, in the gas"], "method": {"program": "The DFT code, in Gaussian basis sets, with all electrons and scalar relativity (X2C).", "structures": "Shapes, conformers and spins were searched with the learned potential OrbMol-v2. The lowest few of each spin were then relaxed in PBE0-D3(BJ), which also gave the harmonic vibrations. That used x2c-TZVPPall on C and H, and the energies' basis on other atoms.", "energies": "Single points on those structures, each with a search for lower electronic states, in x2c-TZVPPall (quadruple zeta from K on) with added diffuse functions, and with no counterpoise correction. Open shells are unrestricted, and so is a singlet where that lowers it. Each species has the spin that is lowest in ωB97M-V, which is the main method. ωB97M(2) is a double hybrid.", "CCSD(T)": "On restricted Hartree–Fock orbitals, in x2c-TZVPPall, plus MP2's change on going to x2c-QZVPPall with added diffuse functions. Hf to Hg instead have cc-pwCVTZ-PP and cc-pwCVQZ-PP, with core potentials. The valence is correlated, with any shells just under it, and the rest is frozen. It isn't extrapolated to a complete basis. Where CCSD(T)'s reference wasn't Hartree–Fock's lowest determinant, both runs of MP2 kept that reference, by maximum overlap. ", "thermal_terms": "An ideal gas at 1 bar, of rigid rotors with PBE0-D3(BJ)'s unscaled harmonic vibrations. The entropy of modes under about 100 cm⁻¹ is damped by Grimme's formula. Only one conformer counts, so entropies and free energies of floppy molecules are rough. All the methods share these terms, and the spin–orbit shift.", "charges_and_bond_orders": "Intrinsic charges and spin populations come from the DFT code's own form of intrinsic atomic orbitals, and bond orders are Wiberg–Mayer indices in similar orbitals.", "spin_orbit_coupling": "Only degenerate radicals' first-order lowering is counted, from their PBE0 orbitals, or for a free atom from the DFT code's built-in PBE atom."}, "check_against_measurements": "This reaction counts as unchecked, as the check had too few cases like it. On 36 measured main-group bond enthalpies (nearly all to H, halogens or alkyls, and none of them to Ga or In), ωB97M-V is off by a mean of 10 kJ/mol (3.1%), and passes the marks that were set beforehand.", "check_of_the_search": "Of 139 random reactions that were searched again, with 2.5 times the effort and other random starts, 0 of 263 species and 2 of 32 saddles came out over 4 kJ/mol lower. The largest fall in a barrier was 41 kJ/mol (13%). The reaction enthalpies moved by a mean of 0.1 kJ/mol (0.04%). That leaves out 1 whose repeat hadn't ended.", "doubts": ["Some of these results are doubtful; see the notes after them."], "products_less_reactants": {"enthalpy_at_298_K_kJ_per_mol": {"ωB97M-V": 431.0, "PBE0-D3(BJ)": 401.7, "r²SCAN-D4": 390.4, "ωB97M(2)": 431.0, "CCSD(T)": 449.7}, "agreement": "The 5 values agree on its sign. They span 59 kJ/mol, or 14% of ωB97M-V's.", "its_parts_kJ_per_mol": {"ωB97M-V electronic energy": 440.5, "spin–orbit shift": 0.0, "PBE0-D3(BJ) zero-point energy": -10.6, "heating to 298 K": 1.2}, "PBE0-D3(BJ)_entropy_at_298_K_J_per_mol_K": 166, "ωB97M-V_Gibbs_energy_at_1_bar_kJ_per_mol": {"298 K": 382, "500 K": 347, "700 K": 312}, "D3(BJ)_dispersion's_part_of_PBE0's_value_kJ_per_mol": 4.8}, "the_broken_bond_in_PBE0-D3(BJ)": {"ligand": "OAc", "binds": "by 2 of its 2 possible donor atoms", "distances_Å": {"Zn–O": [2.0, 2.003]}, "sum_of_those_bonds'_orders": 0.42, "ligand's_intrinsic_charge_e": -0.73, "ligand's_Bader_charge_e": -0.65, "electronic_energy_to_part_the_unrelaxed_fragments_kJ_per_mol": 423, "their_relaxation_afterwards_kJ_per_mol": {"the rest": -2, "the ligand": -10}}, "ceilings_on_the_rate": {"method": "A rough ceiling, as no path was searched: the equilibrium constant, times the rate at which the two products would rejoin if every collision of hard spheres 5 Å across did so, and at most kT/h. A barrier to rejoining, a change of spin or the need to line up makes the real rate lower, perhaps by powers of ten. It's the forward rate alone, in the high-pressure limit, so a small molecule at a reactor's pressure can be far slower, and a surface far faster. The rates aren't checked against measurements, and an error of 10 kJ/mol changes one 8-fold at 300 °C. The methods share their entropies, whose error can be tenfold too, and isn't in the spread.", "200 °C": {"log10_of_the_rate_per_s": {"ωB97M-V": -29.0, "PBE0-D3(BJ)": -25.7, "r²SCAN-D4": -24.5, "ωB97M(2)": -29.0, "CCSD(T)": -31.0}, "spread_across_methods_in_powers_of_ten": 6.5, "in_ωB97M-V": {"set_by": "the products' parting", "ΔH_kJ_per_mol": 430, "log10_of_the_prefactor_of_exp(−ΔH/RT)_per_s": 18.5}}, "300 °C": {"log10_of_the_rate_per_s": {"ωB97M-V": -20.7, "PBE0-D3(BJ)": -18.0, "r²SCAN-D4": -17.0, "ωB97M(2)": -20.7, "CCSD(T)": -22.4}, "spread_across_methods_in_powers_of_ten": 5.4, "in_ωB97M-V": {"set_by": "the products' parting", "ΔH_kJ_per_mol": 429, "log10_of_the_prefactor_of_exp(−ΔH/RT)_per_s": 18.5}}, "400 °C": {"log10_of_the_rate_per_s": {"ωB97M-V": -14.8, "PBE0-D3(BJ)": -12.6, "r²SCAN-D4": -11.7, "ωB97M(2)": -14.8, "CCSD(T)": -16.3}, "spread_across_methods_in_powers_of_ten": 4.6, "in_ωB97M-V": {"set_by": "the products' parting", "ΔH_kJ_per_mol": 428, "log10_of_the_prefactor_of_exp(−ΔH/RT)_per_s": 18.4}}}, "species": [{"species": "ZnCl(OAc)", "name": "(acetato)chlorozinc", "formula": "C2H3ClO2Zn", "spin": "singlet", "starts_relaxed": {"by the learned potential": 24, "by DFT, until clearly higher": 1}, "in_PBE0-D3(BJ)": {"bonds_to_the_centre": [{"ligand": "Cl", "count": 1, "distances_Å": {"Zn–Cl": 2.083}, "bond_order": 0.52, "relaxed_force_constant_N_per_m": 255, "ligand's_intrinsic_charge_e": -0.68}, {"ligand": "OAc", "count": 1, "binds": "by 2 of its 2 possible donor atoms", "distances_Å": {"Zn–O": [2.0, 2.003]}, "sum_of_those_bonds'_orders": 0.42, "ligand's_intrinsic_charge_e": -0.73}], "angles_degrees": {"Cl–Zn–O": [147], "O–Zn–O": [66]}, "centre's_charge_e": {"intrinsic": 1.41, "Bader": 1.23}, "dipole_moment_D": 3.55, "highest_filled_level_eV": -8.49, "orbital_gap_eV": 7.39, "zero_point_energy_kJ_per_mol": 137.8, "entropy_at_298_K_J_per_mol_K": 364, "strongest_harmonic_infrared_bands_[cm⁻¹,km/mol]": [[470, 80], [732, 66], [1448, 70], [1525, 244], [1578, 277]], "atoms_Å": "Zn 0.000 0.000 0.000; Cl -0.088 1.853 -0.947; O -0.866 -1.274 1.280; C 0.091 -2.073 1.057; C 0.140 -3.411 1.708; O 0.999 -1.715 0.248; H 1.170 -3.685 1.926; H -0.470 -3.424 2.607; H -0.258 -4.145 1.004"}}, {"species": "ZnCl", "name": "zinc monochloride", "formula": "ClZn", "spin": "doublet", "⟨S²⟩_in_ωB97M-V": 0.753, "starts_relaxed": {"by the learned potential": 8, "by DFT, until clearly higher": 1}, "in_PBE0-D3(BJ)": {"bonds_to_the_centre": [{"ligand": "Cl", "count": 1, "distances_Å": {"Zn–Cl": 2.141}, "bond_order": 0.5, "relaxed_force_constant_N_per_m": 191, "ligand's_intrinsic_charge_e": -0.76}], "centre's_charge_e": {"intrinsic": 0.76, "Bader": 0.58}, "centre's_intrinsic_spin_population": 0.76, "dipole_moment_D": 2.68, "highest_filled_level_eV": -6.67, "orbital_gap_eV": 3.07, "zero_point_energy_kJ_per_mol": 2.2, "entropy_at_298_K_J_per_mol_K": 244, "strongest_harmonic_infrared_bands_[cm⁻¹,km/mol]": [[376, 42]], "atoms_Å": "Zn 0.000 0.000 0.000; Cl 0.016 0.738 2.009"}}, {"species": "OAc", "name": "the neutral radical of the acetato ligand", "formula": "C2H3O2", "smiles": "CC([O])=O", "spin": "doublet", "⟨S²⟩_in_ωB97M-V": 0.757}], "notes_on_the_results": {"doubts": ["The DFT code warned of OAc in CCSD(T) (other roots, reference not lowest), so that method's value is less sure."]}, "run_times": ["search over shapes, conformers and spins, with the learned potential OrbMol-v2, 3 runs (2 to 9 atoms): 15 to 25 s each on 4 vCPUs (AMD EPYC).", "PBE0-D3(BJ) relaxations and vibrations, in the DFT code, 3 runs (2 to 9 atoms): 14 to 183 s each on 4 vCPUs (AMD EPYC).", "single points in four functionals, with PBE0's charges and bond orders, in the DFT code, 3 runs (2 to 9 atoms): 10 to 97 s each on 4 vCPUs (AMD EPYC).", "CCSD(T) in a triple-zeta basis, and MP2 in a quadruple-zeta one, in the DFT code (9 atoms): 68 s on 16 vCPUs (AMD EPYC).", "CCSD(T) in a triple-zeta basis, and MP2 in a quadruple-zeta one, in the DFT code (2 atoms): 9 s on 4 vCPUs (AMD EPYC).", "CCSD(T) in a triple-zeta basis, and MP2 in a quadruple-zeta one, in the DFT code, 2 runs (7 atoms): 58 to 77 s each on 8 vCPUs (AMD EPYC, Intel Xeon).", "PBE0-D3(BJ) single points of the two unrelaxed fragments, in the DFT code (2 atoms): 9 s on 4 vCPUs (AMD EPYC)."]}